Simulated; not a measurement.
{"formula": "ScRuPdAl", "space_group": "F-43m", "property": "orbital make-up of the electronic states", "method": {"name": "r²SCAN, with Löwdin's projections of the states", "program": "our DFT code", "known_error": "In our tests on 61 crystals, our DFT code and VASP agreed within 0.05 eV on a centre and 1 point on a share nine times in ten, but another choice of orbitals often changes a share by 10 to 60% of itself, and typically moves a centre by 0.1 eV, or by 0.3 for an early metal's d and 0.7 for a metal's p."}, "notes": ["Our DFT code projects the states on free atoms' orbitals, made orthogonal by Löwdin's method, and our own script averages over energy, so counts and shares are approximate.", "A shell's centre is the mean energy of the middle 80% of its filled states, over all its element's atoms, and its marks are the means around their 10% and 90% points. Its count includes its share of the bonds, so a formally empty shell has one too.", "Energies are from the Fermi level, and states are counted down to −12 eV, or −17 for Sc 3d and Al 3p. A shell may have gaps between its marks, so its centre is a mean and needn't be a level. Weight in a distant band can pull a mark far out, and the centre too.", "Densities of states are of both spins, and are converged to about 5%, except beside narrow peaks and in dips. Those at the Fermi level are averaged over about 0.1 eV, so beside a steep edge they take in its tail.", "The rest of the states lies in shells that aren't named, such as most elements' outer s, or in no orbital, as between the atoms. Most metals' empty p shells aren't projected on, so their neighbours' counts and shares take in part of that weight.", "The d shell of Sc is wide enough to take in part of the neighbours' states, so its weight in the filled states and at the Fermi level can be too high."], "structure": {"cell": {"a": 6.231}, "sites": [["Sc", "4a", 0, 0, 0], ["Ru", "4c", 0.25, 0.25, 0.25], ["Pd", "4d", 0.75, 0.75, 0.75], ["Al", "4b", 0.5, 0.5, 0.5]], "relaxed_in": "r²SCAN", "starting_structure": "a calculated one from the Alexandria database"}, "values": {"filled_shells": {"Sc 3d": {"electrons_per_atom": 1.8, "centre_eV": -2.82, "lower_mark_eV": -5.6, "upper_mark_eV": -0.7}, "Ru 4d": {"electrons_per_atom": 7.6, "centre_eV": -2.21, "lower_mark_eV": -4.5, "upper_mark_eV": -1.2}, "Pd 4d": {"electrons_per_atom": 9.2, "centre_eV": -4.26, "lower_mark_eV": -5.3, "upper_mark_eV": -2.6}, "Al 3p": {"electrons_per_atom": 2.2, "centre_eV": -3.48, "lower_mark_eV": -5.5, "upper_mark_eV": -1.0}}, "states_at_the_fermi_level_per_eV_per_atom": 0.18, "mean_states_per_eV_per_atom_in_ranges_from_the_fermi_level": {"−1.5 to 0 eV": 0.45, "−0.3 to 0 eV": 0.1, "0 to 0.3 eV": 0.36, "0 to 1.5 eV": 0.53}, "shares_at_the_fermi_level_percent": {"Ru 4d": 28, "Sc 3d": 25, "Al 3p": 19, "Pd 4d": 16, "the rest": 12}, "states_at_the_fermi_level_per_eV_per_atom_of_its_element": {"Sc 3d": 0.18, "Ru 4d": 0.2, "Pd 4d": 0.11, "Al 3p": 0.14}}, "ground_state": {"method": "r²SCAN", "program": "our DFT code", "energy_above_hull_meV_per_atom": 48, "magnetic_order": "none"}, "notes_on_the_results": {"notes": ["Within 1.5 eV of the Fermi level the density of states, per eV and atom and averaged over about 0.1 eV, is highest (0.80) at the lower end of that range. Within 1.5 eV of the Fermi level it is lowest (0.097) at −0.15 eV.", "The remaining notes are on the crystal's structure and ground state.", "The crystal lies 48 meV per atom above another structure of this formula, one from our own calculations in space group P4/nmm."]}, "run_times": {"this_property": ["Our DFT code, r²SCAN single point with density of states (4 atoms, 10×10×10 k-mesh, 18×18×18 k-mesh for the density of states): 15 s on 4 vCPUs (AMD EPYC)."]}}